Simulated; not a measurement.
{"formula": "Cu2NiMn3O8", "space_group": "R-3m", "property": "surface energy and band edges", "of": {"face": "(0 0 0 1)", "termination": "half a plane of Ni, with Cu at 0.61 Å beneath it as cut"}, "method": {"name": "r²SCAN on a slab, with HSE06 for the band edges that are marked so", "program": "dft", "known_error": "Magnets with a gap are untested, and on ten faces of other crystals ionisation energies were on average 0.8 eV too low in r²SCAN and 0.4 eV off in HSE06, and up to 1.7 and 1.1 too low."}, "notes": ["The slab was started in the crystal's magnetic order, and no other was tried at the face.", "The moments are sizes, for each element's outermost atoms, however deep those lie. Each is within a sphere whose radius is about 0.4 of its atom's shortest bond, so a change in that bond at the face changes the value by that alone.", "The cut leaves half of one plane on each side, and a face that ends in a whole plane can have very different values.", "The cut breaks 10.3 Ni–O (2.03 Å) and 6.9 Cu–O (1.98 Å) bonds per nm², for the two new faces together.", "In r²SCAN+U (U = 2.4 eV on Ni and 1.7 eV on Mn) the crystal is a metal. Here it's relaxed and cut without the U, which our slabs keep only for closed shells, or for magnets with a clear gap. The slab's d or f electrons may still have settled in other orbitals than the crystal's, which isn't checked directly.", "The slab's atoms weren't shaken in DFT, so any distortion that orders the orbitals at the face may have been missed. In our tests with a U on six faces whose ions have a choice of orbitals, shaking lowered two surface energies, by 12 and 23%.", "The slab is bare and stoichiometric. A learned potential (PET-OMat) chose its cut and starting positions, from which r²SCAN relaxed it, with its middle held. A reconstruction may have been missed.", "The remaining notes are on the crystal's structure and ground state.", "r²SCAN can choose the wrong magnetic order, or give one to a crystal that really has none."], "caution": "The crystal's structure or ground state is in some doubt; see the notes after the results.", "structure": {"cell": {"a": 5.792, "c": 14.433}, "sites": [["Cu", "6c", 0, 0, 0.3753], ["Ni", "3a", 0, 0, 0], ["Mn", "9d", 0.5, 0, 0.5], ["O", "6c", 0, 0, 0.2384], ["O", "18h", 0.151, 0.849, 0.0941]], "relaxed_in": "r²SCAN", "starting_structure": "a calculated one from the Materials Project", "slab": {"atoms": 140, "thickness_A": 24.1, "surface_cell": {"a": 5.79, "b": 10.03, "gamma": 90.0}}}, "values": {"surface_energy_J_per_m2": 1.17, "ionisation_energy_eV": 4.0, "electron_affinity_eV": 3.69, "ionisation_energy_hse06_eV": 4.19, "electron_affinity_hse06_eV": 3.48, "gap_at_face_eV": 0.32, "tensile_surface_stress_averaged_over_directions_N_per_m": -1.0, "outer_atoms_move_out_from_slab_middle_A": {"Ni": -0.16}, "moment_within_spheres_of_topmost_atoms_μB": {"Ni": 1.31, "Mn": 2.59}, "their_moment_within_spheres_in_the_crystal_μB": {"Ni": 1.57, "Mn": 2.68}}, "ground_state": {"method": "r²SCAN", "program": "dft", "energy_above_hull_meV_per_atom": 0, "magnetic_order": "ferrimagnetic"}, "notes_on_the_results": {"notes": ["The remaining notes are on the crystal's structure and ground state.", "Without a U, the gap in r²SCAN of a compound with moments on an open d shell can be several times too narrow."]}, "run_times": {"this_property": ["The learned potential PET-OMat, first guess at the structure, which DFT may not use (14 atoms): 10 s on 4 vCPUs (AMD EPYC).", "The learned potential PET-OMat, screening and relaxations of candidate slabs, 4 runs: from 2.5 min (at most 187 atoms, 1 face) to 6.3 min (at most 96 atoms, 12 faces) on 16 vCPUs (AMD EPYC), summing to 16 min.", "r²SCAN single point, 28 runs (spin-polarised): from 37 s (28 atoms, 105 k-points) to 16 min (140 atoms, 60 k-points, cell with vacuum) on 16 vCPUs (AMD EPYC), summing to 1.9 h.", "r²SCAN single point, 3 runs (14 atoms, spin-polarised): from 28 s (175 k-points) to 50 s (225 k-points) on 4 vCPUs (AMD EPYC), summing to 1.8 min.", "r²SCAN single point, 2 runs (140 atoms, 49 k-points, spin-polarised, cell with vacuum): 24 to 28 min each on 32 vCPUs.", "r²SCAN relaxation in a fixed cell, 13 runs (spin-polarised, cell with vacuum): from 55 s (42 atoms, 16 k-points, 6 steps) to 15 min (84 atoms, 25 k-points, 10 steps) on 16 vCPUs (AMD EPYC), summing to 65 min.", "r²SCAN relaxation in a fixed cell (140 atoms, 25 k-points, spin-polarised, cell with vacuum, 7 steps): 13 min on 32 vCPUs (AMD EPYC).", "r²SCAN single point with band energies, 4 runs (spin-polarised, cell with vacuum): from 5.5 min (140 atoms, 15 k-points, bands at 18 k-points) to 20 min (140 atoms, 60 k-points, bands at 22 k-points) on 16 vCPUs (AMD EPYC), summing to 41 min.", "r²SCAN single point with band energies, 2 runs (14 atoms, bands at 1 k-point, spin-polarised): 10 s (4×4×4 k-mesh) and 14 s (5×5×5 k-mesh) on 4 vCPUs (AMD EPYC).", "r²SCAN single point with band energies (140 atoms, 49 k-points, bands at 20 k-points, spin-polarised, cell with vacuum): 27 min on 32 vCPUs (Intel Xeon).", "HSE06 single point with band energies, 2 runs (14 atoms, 4×4×4 k-mesh, bands at 3 k-points, spin-polarised): 38 to 46 s each on 16 vCPUs (AMD EPYC).", "PBEsol+U single point, 6 runs (14 atoms, 16 k-points, spin-polarised): 4 to 8 s each on 4 vCPUs (Intel Xeon), summing to 33 s.", "PBEsol+U search for the lowest filling of the orbitals (14 atoms, 16 k-points, spin-polarised, light settings): 8 s on 4 vCPUs (Intel Xeon Platinum 8488C).", "HSE06 single point, 4 runs (spin-polarised, cell with vacuum): from 9.2 min (42 atoms, 16 k-points) to 17 min (84 atoms, 8 k-points) on 16 vCPUs (AMD EPYC), summing to 47 min.", "HSE06 single point (84 atoms, 9 k-points, spin-polarised, cell with vacuum): 9.6 min on 32 vCPUs (AMD EPYC).", "Together these used 130 vCPU-hours.", "These runs were for 6 cuts of its faces together."]}}